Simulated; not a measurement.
{"step": "MoCl2* + H* → MoCl* + HCl*", "face": "hexagonal MoSi₂(10-11)", "about": "Part of a network of reactions for the thermal atomic layer deposition of MoSi2 on itself. The slab was cut from the crystal at rev-vdW-DF2's lattice (a = 4.612, c = 6.600 Å), and is 6.8 Å thick, with its lowest 45% of atoms held and Si outermost. In rev-vdW-DF2 it had the lowest surface energy, by only 0.7%, of 24 endings of 6 low-index faces that aren't polar, each in its smallest cell, at chemical potentials midway between those of the film's equilibria with its two neighbouring solids. In rev-vdW-DF2's tests of this slab with Cl, CO and an adatom, a finer k-mesh than the energies' moved an energy of adsorption by up to 0.02 eV (1.5%), a wider cell (where the site was the same) by 0.02 eV (1.3%), and more held layers by 0.03 eV (2.0%), where the percentages are of those energies' mean size. The solid MoSi2 of a cycle's reactions is the usual form, against which this one's static energy is +0.028 eV an atom in rev-vdW-DF2. The film is taken to be this form of the crystal, though it may grow in another, or be amorphous.", "method": "Plane-wave PAW DFT in our DFT code. rev-vdW-DF2 made the structures and vibrations, from starts that learned potentials proposed, and r²SCAN+rVV10, optB88-vdW and RPBE are single points on those structures. optB88-vdW is close kin to rev-vdW-DF2, so their agreement shows little, and RPBE has no dispersion, so it binds large fragments too weakly. A star marks what is adsorbed. Each fragment is alone in its cell on a clean face, where a film that grows is crowded and rough. Energies are electronic, with no zero-point energy unless they say so. The slab is Mo18Si42, with its lowest 27 atoms held, in a cell of 1.07 nm² by 22.5 Å, with a dipole correction. Its k-mesh is 2×2 shifted for structures and 3×3 for energies, which are extrapolated from a Gaussian smearing of 0.2 eV. Each energy had a search for lower electronic states. rev-vdW-DF2's also tested for a magnet, and the other methods have spin only where it found one. Wavenumbers are with the slab held still, so by the reduced mass the stretch of a bond to one of its atoms is too low, by up to about half where that atom is much the lighter. Reactants and products are each at their lowest found, and apart, from runs that aren't among those timed here. Atoms count as bonded within 1.22 times the sum of their covalent radii plus 0.1 Å, and hollows of different stacking aren't told apart.", "search": "The learned potential PET-MAD began 36 scans and 80 guesses with the bonds half made, and refined the lowest, which it also tried at 24 other places. Another learned potential climbed from 32 copies of the lowest tops. A second search began from a low pose of MoCl2* that DFT had relaxed. DFT tried 3 of the lowest paths, and a lower one may exist. Moves between sites and conformers are taken to be faster than the step. One calculator jumped between all these structures, which is the likely cause of any warning on its trajectory's energy.", "known_errors": ["Against 15 barriers of small molecules on Ru, Rh, Ir and NiAl, derived from measurements (three are those of functionals that match molecular beams, one of them RPBE), the mean absolute error was 0.41 eV (46% of the mean size) in rev-vdW-DF2, 0.50 (55%) in r²SCAN+rVV10, 0.35 (39%) in optB88-vdW and 0.16 (18%) in RPBE. On average rev-vdW-DF2 put the 7 from the gas 0.56 eV (77%) too low, the 5 splittings on the surface 0.29 eV (31%) too low and the 3 recombinations 0.28 eV (22%) too high. In rev-vdW-DF2, 29 differences between them of over 0.2 eV (0.87 on average) were 58% off, and 86% had the right sign. So rev-vdW-DF2 missed our pass mark (0.2 eV and 25%, with differences under 50% off and 85% right in sign). RPBE met it. Trends between faces are barely tested. No measured case had a halogen, a precursor or a large ligand, or was on Mo or a silicide.", "In all 26 whole reactions that were checked against tabulated enthalpies (of metal halides, carbonyls and RuO₄), all four methods put the way from the gaseous precursor to the film too far uphill, by a mean 1.6 to 1.9 eV a molecule (47% to 57% of the mean size). Their spread doesn't show this error, and how it's shared among the steps is unknown.", "A random 162 steps were searched again on PET-MAD alone, about three times as hard and from another seed. In rev-vdW-DF2 its top was over 0.1 eV lower (about 14% of a typical barrier) in 24, and that much higher in 11. Only 10 of the lower ones were converged saddles that lead to the products, and those were at most 0.5 eV lower.", "As a test of the program alone, VASP made r²SCAN+rVV10 single points on the same structures for 1099 steps of smaller fragments without spin. Its barriers differed from our DFT code's by a mean 0.004 eV (0.6% of their mean size), and by at most 0.03."], "outcome": "The top is a saddle that was converged on DFT's forces, with a negative curvature along its mode. DFT relaxations from its two sides gave the structures before and after it. Those could stop at 0.05 eV/Å, so either may be a shelf and no true minimum. It's the highest point of a path of several stages, not all of which DFT followed.", "top_above_the_reactants_eV": {"rev-vdW-DF2": 1.23, "r²SCAN+rVV10": 1.48, "optB88-vdW": 1.26, "RPBE": 1.21, "range": "0.27 eV, 21% of their mean size (0.25 eV without RPBE)"}, "reaction_energy_eV": {"rev-vdW-DF2": 1.16, "r²SCAN+rVV10": 1.4, "optB88-vdW": 1.16, "RPBE": 0.88, "range": "0.52 eV, 45% of their mean size (0.24 eV without RPBE)", "signs": "agree"}, "rates": {"about": "By transition-state theory, at kT/h over the highest in free energy of the top and the two sides, with no tunnelling, diffusion or count of equivalent paths. Where two fragments meet, a constant is per site, and is to be multiplied by both coverages. The adsorbate's atoms vibrate harmonically on a rigid slab, with imaginary modes and those under 50 cm⁻¹ raised to that, which understates the entropy of what is loosely bound.", "°C": [200, 300, 400], "forward": {"rev-vdW-DF2_zero_point_change_to_the_top_eV": -0.09, "rev-vdW-DF2_prefactor_over_the_top_at_300_°C_per_s": "5.3e+12", "log10_rate_constant_per_s": {"rev-vdW-DF2": [0.5, 2.7, 4.2], "r²SCAN+rVV10": [-2.1, 0.5, 2.4], "optB88-vdW": [0.2, 2.4, 4.0], "RPBE": [0.7, 2.9, 4.4], "range": [2.8, 2.4, 2.0], "range_without_RPBE": [2.6, 2.2, 1.8]}}, "backward": {"rev-vdW-DF2_zero_point_change_to_the_top_eV": -0.08, "rev-vdW-DF2_prefactor_over_the_top_at_300_°C_per_s": "1.7e+11", "log10_rate_constant_per_s": {"rev-vdW-DF2": [11.4, 11.3, 11.3], "r²SCAN+rVV10": [11.3, 11.3, 11.3], "optB88-vdW": [11.0, 11.0, 11.1], "RPBE": [8.6, 9.0, 9.4], "range": [2.8, 2.3, 1.9], "range_without_RPBE": [0.4, 0.3, 0.2]}}}, "in_rev-vdW-DF2": {"apart": {"MoCl2*": "Mo to 2 Mo and 3 Si; Cl to 1 Si", "H*": "H to 1 Mo and 1 Si", "MoCl*": "Mo to 2 Mo and 3 Si", "HCl*": "no bond to the slab"}, "along_the_path": {"before": {"eV_against_the_top_on_the_structures_mesh": -0.99, "parting_Mo1–Cl3_Å": 2.98, "forming_Cl3–H4_Å": 3.64, "bonded": "Mo to 2 Mo and 3 Si; Cl to 1 Si; H to 1 Si"}, "top": {"eV_against_the_top_on_the_structures_mesh": 0.0, "parting_Mo1–Cl3_Å": 2.67, "forming_Cl3–H4_Å": 1.51, "bonded": "Mo to 1 Mo and 3 Si"}, "after": {"eV_against_the_top_on_the_structures_mesh": -0.03, "parting_Mo1–Cl3_Å": 2.79, "forming_Cl3–H4_Å": 1.37, "bonded": "Mo to 1 Mo and 3 Si"}}, "at_the_top": {"bonds_to_the_slab_Å": {"Mo1–Si(s)": [2.33, 2.41, 2.44], "Mo1–Mo(s)": [2.71]}, "own_bonds_Å": {"Mo1–Cl2": 2.31, "Mo1–Cl3": 2.67, "Cl3–H4": 1.51}, "bader_charge_e": -0.19, "bader_charges_e": {"Mo1": 0.58, "Cl2": -0.52, "Cl3": -0.41, "H4": 0.16}, "work_function_eV": {"clean": 5.07, "with_it": 5.5}, "d_band_centre_of_the_bonded_atoms_when_clean_eV": -0.1, "largest_move_of_a_slab_atom_Å": 0.4, "wavenumbers_cm-1": "472i 56 80 85 145 175 183 224 301 377 606 828", "structure_Å": "Mo1 0.00 0.00 0.87; Cl2 1.12 -0.28 2.87; Cl3 -1.07 2.07 2.18; H4 -1.97 2.47 1.04; Mo(s) 1.74 -0.45 -1.16; Si(s) -0.14 1.35 -1.16; Si(s) -2.26 -0.06 0.02; Si(s) -0.35 -2.15 0.04"}}, "run_times": ["a search for a fragment's poses with the learned potential PET-MAD (63 atoms): 396 s on 16 vCPUs (Intel Xeon).", "a search for a step's saddles with the learned potential PET-MAD, 2 runs (64 atoms): 1,660 to 3,370 s each on 16 vCPUs (AMD EPYC).", "rev-vdW-DF2 search for a saddle and its ends in our DFT code, with the learned potential PET-MAD choosing the steps, 3 runs (64 atoms): 353 to 1,093 s each on 16 vCPUs (AMD EPYC, Intel Xeon).", "rev-vdW-DF2 relaxation of a slab in our DFT code (60 atoms): 35 s on 16 vCPUs (Intel Xeon).", "rev-vdW-DF2 single point on a slab in our DFT code, with a search for lower electronic states, 3 runs (60 to 64 atoms): 17 to 202 s each on 16 vCPUs (AMD EPYC).", "r²SCAN+rVV10 single point on a slab in our DFT code, with a search for lower electronic states, 2 runs (60 to 64 atoms): 48 to 61 s each on 16 vCPUs (AMD EPYC).", "optB88-vdW single point on a slab in our DFT code, with a search for lower electronic states, 2 runs (60 to 64 atoms): 21 to 101 s each on 16 vCPUs (AMD EPYC, Intel Xeon).", "RPBE single point on a slab in our DFT code, with a search for lower electronic states, 2 runs (60 to 64 atoms): 21 to 34 s each on 16 vCPUs (Intel Xeon).", "searches for saddles and their ends with a learned potential, and not DFT (64 atoms): 25 s on one shared H100.", "rev-vdW-DF2 force constants of an adsorbate by finite differences in our DFT code (64 atoms): 147 s on 16 vCPUs (AMD EPYC)."]}